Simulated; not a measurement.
{"material": "amorphous Hf₅₅La₃₆Si₉ oxide", "family": "amorphous high-κ oxides", "design": {"base": "Hf", "second": "Si", "second_percent": 9, "third": "La", "third_percent": 36, "fourth": null, "fourth_percent": 0, "nitrogen": 0}, "nominal_atomic_percent": {"Hf": 19.5, "La": 12.77, "O": 64.54, "Si": 3.19}, "method": "One cell of this glass, which learned potentials quenched from the melt and DFT then relaxed. One cell's values scatter about the glass's. Springs kept the hot anions from pairing. So fast a quench leaves more disorder than a real glass has, and the composition may really crystallise or unmix. VASP then calculated the cells in r²SCAN+rVV10 at one k-point, without spin. A cell counts as relaxed if no force is over 0.15 eV/Å. A learned potential proposes how the ions follow a strain or a field, and directions in which it slides are pinned. That can leave one cell's modulus a fifth too high. The moduli are Voigt's averages, an upper bound. Neighbours are counted within 1.32 times the cation's usual distance to its three nearest anions, and their means are over the cations. The mean bond length averages each kind of bond's median. The formation energy is from the elements' crystals and molecules, whose runs had their own cutoff and k-meshes, with no correction. The electrons' responses are plain r²SCAN's. The spectrum is of independent electrons on a finer mesh, with the empty bands raised by HSE06's shift. Tauc's line is fitted where α is 30,000 to 200,000 per cm, and no gap is given where it ends well below the cells' lowest transitions. The index is at 633 nm, from ε∞ in a finite field, with that spectrum's dispersion.", "check_against_measurements": {"summary": "Against measurements on dense films and bulk glasses of oxides and oxynitrides, this method's mean error, and its root-mean-square error in a change, were: density 1% low and 5% (45 cases); Young's modulus 18% low and 21% (29 cases); index 1% high and 3% (34 cases); dielectric constant κ 3% low and 37% (76 cases); Tauc gap 13% low and 23% (31 cases, and 1 with no value). Over amorphous materials of all sorts, they were 1% high and 2% for 50 bond lengths, and 1% high and 13% for 53 coordination numbers. No formation energy or thermal conductivity was compared.", "properties": {"density": {"bar": "met", "least_change_taken_as_resolved": "12%"}, "Young's modulus": {"bar": "missed, with an error in a change of 21% (23% among films), against a bar of 11% and 64% for predicting no change", "least_change_taken_as_resolved": "26%"}, "refractive index": {"bar": "missed, with an error in a change of 4.1% among films, against a bar of 3.5% and 19% for predicting no change", "least_change_taken_as_resolved": "7%"}, "dielectric constant κ": {"bar": "missed, with an error in a change of 37% (45% among films), against a bar of 15% and 90% for predicting no change", "least_change_taken_as_resolved": "57%"}, "Tauc gap": {"bar": "missed, with an error in a change of 23%, against a bar of 9% and 39% for predicting no change", "least_change_taken_as_resolved": "26%"}, "mean bond length": {"bar": "missed, with an error in a change of 2.7% among films, against a bar of 2% and 22% for predicting no change", "least_change_taken_as_resolved": "4%"}, "mean coordination number": {"bar": "missed, with an error in a change of 13% (15% among films), against a bar of 10% and 69% for predicting no change", "least_change_taken_as_resolved": "17%"}}}, "known_limit": "In the comparison with measurements, five of nine films with much La or Zr had a calculated κ of 1.6 to 1.8 times the measured one, though two of LaLuO₃ had a third too little. So a rise in κ that comes from adding either may not be real.", "atoms_in_the_cell": {"Hf": 20, "La": 14, "O": 67, "Si": 3}, "density_g_per_cm3": 7.64, "youngs_modulus_gpa": 111.294, "mean_coordination": 6.432, "mean_bond_length_angstrom": 2.247, "formation_energy_ev_per_atom": -3.712, "static_dielectric_constant": 18.936, "refractive_index": 2.028, "tauc_gap_ev": 5.526, "bulk_modulus_gpa": 84.508, "shear_modulus_gpa": 43.457, "electronic_dielectric_constant": 4.003, "hse06_gap_between_levels_at_gamma_ev": 5.49, "failures": [], "structure_from_the_learned_potential": {"cubic_cell_side_angstrom": 11.363, "positions_angstrom": {"Hf": [[1.17, 10.246, 4.286], [7.693, 6.042, 11.303], [0.661, 4.513, 7.84], [0.288, 2.772, 5.02], [4.432, 10.266, 3.878], [6.252, 4.233, 2.089], [2.254, 7.388, 10.092], [5.777, 3.051, 8.362], [6.386, 4.502, 5.375], [10.197, 7.782, 10.194], [4.043, 6.644, 1.5], [11.135, 4.541, 10.678], [6.22, 10.94, 6.68], [4.176, 5.812, 7.407], [8.826, 7.098, 3.981], [2.228, 3.945, 2.619], [9.268, 4.066, 3.402], [3.285, 3.839, 10.716], [4.602, 0.212, 9.636], [5.395, 7.414, 4.656]], "La": [[8.838, 5.952, 7.293], [9.153, 2.312, 7.483], [9.922, 9.696, 6.988], [1.84, 9.971, 0.879], [6.569, 8.646, 9.264], [1.367, 6.514, 5.106], [2.978, 9.203, 7.09], [7.482, 1.069, 3.754], [3.385, 1.858, 5.537], [4.221, 1.29, 1.533], [11.176, 1.709, 1.367], [7.862, 1.962, 11.336], [0.307, 6.887, 1.902], [6.985, 9.229, 1.491]], "O": [[11.276, 10.759, 2.285], [7.43, 2.399, 9.179], [2.027, 9.39, 9.461], [11.073, 5.39, 6.339], [7.538, 9.644, 7.539], [4.738, 3.835, 6.446], [4.474, 4.52, 9.014], [0.533, 8.122, 11.288], [0.845, 4.782, 0.978], [5.749, 10.904, 2.522], [2.353, 2.662, 0.897], [4.977, 10.086, 8.21], [5.399, 9.33, 5.51], [1.054, 1.041, 4.629], [9.697, 0.583, 8.746], [4.439, 8.277, 3.046], [3.589, 2.597, 3.391], [4.285, 4.442, 1.392], [10.401, 10.25, 4.551], [1.882, 3.989, 4.721], [1.07, 8.774, 5.734], [6.932, 4.212, 0.156], [8.236, 5.384, 4.964], [1.343, 8.637, 3.06], [9.256, 7.801, 5.691], [5.463, 5.55, 3.711], [4.687, 2.241, 10.247], [3.154, 5.835, 11.058], [10.428, 5.82, 3.528], [10.19, 4.355, 8.731], [8.3, 8.137, 11.127], [2.96, 10.675, 5.318], [6.293, 2.231, 1.781], [8.057, 5.353, 2.222], [0.653, 10.619, 7.662], [10.116, 2.964, 11.141], [5.3, 1.23, 7.696], [9.852, 7.664, 8.295], [3.632, 7.175, 5.767], [0.63, 6.301, 9.488], [10.127, 9.704, 9.758], [9.766, 8.438, 2.619], [2.504, 5.972, 2.777], [3.474, 11.21, 11.221], [2.783, 0.384, 8.599], [0.101, 3.342, 3.018], [8.565, 10.699, 2.586], [9.595, 0.315, 0.089], [7.092, 3.398, 3.867], [7.856, 0.595, 6.112], [1.548, 3.786, 9.714], [7.346, 6.297, 9.382], [7.267, 3.827, 7.071], [3.776, 7.349, 8.671], [3.2, 8.134, 0.465], [2.849, 10.954, 2.794], [0.564, 0.144, 10.264], [9.05, 2.41, 2.259], [0.465, 2.706, 7.031], [2.289, 5.439, 7.138], [9.802, 6.002, 11.27], [5.313, 0.535, 4.949], [7.082, 8.002, 3.623], [5.989, 6.856, 0.87], [6.185, 10.642, 10.637], [6.005, 6.311, 6.38], [9.628, 2.859, 5.035]], "Si": [[9.978, 10.034, 2.985], [1.47, 10.905, 8.995], [10.257, 11.257, 10.067]]}}, "structure_relaxed_by_dft": {"cubic_cell_side_angstrom": 11.318, "positions_angstrom": {"Hf": [[1.125, 10.292, 4.321], [7.681, 6.009, 11.255], [0.825, 4.38, 7.842], [0.325, 2.951, 5.077], [4.389, 10.239, 3.843], [6.233, 4.192, 2.075], [2.235, 7.389, 9.991], [5.683, 3.072, 8.34], [6.317, 4.494, 5.344], [10.152, 7.754, 10.131], [4.02, 6.671, 1.431], [11.104, 4.503, 10.652], [6.183, 10.86, 6.636], [4.122, 5.832, 7.352], [8.811, 7.012, 3.906], [2.3, 3.99, 2.617], [9.255, 4.009, 3.42], [3.283, 3.845, 10.716], [4.562, 0.207, 9.568], [5.351, 7.379, 4.594]], "La": [[8.897, 5.785, 7.233], [8.983, 2.172, 7.467], [9.886, 9.531, 6.902], [1.783, 9.988, 0.86], [6.539, 8.549, 9.197], [1.226, 6.587, 5.099], [3.061, 9.148, 7.022], [7.433, 1.056, 3.744], [3.291, 1.854, 5.569], [4.221, 1.288, 1.501], [11.189, 1.708, 1.489], [7.935, 1.886, 11.255], [0.353, 6.881, 1.846], [6.944, 9.193, 1.48]], "O": [[11.248, 10.717, 2.365], [7.34, 2.518, 9.177], [1.783, 9.284, 9.15], [11.092, 4.894, 6.176], [7.485, 9.467, 7.41], [4.651, 3.884, 6.448], [4.389, 4.55, 8.982], [0.493, 8.184, 11.223], [0.891, 4.751, 0.975], [5.719, 10.876, 2.509], [2.344, 2.633, 0.921], [4.988, 10.047, 8.168], [5.29, 9.268, 5.495], [1.01, 1.137, 4.576], [9.397, 0.815, 9.152], [4.46, 8.28, 2.96], [3.641, 2.609, 3.381], [4.259, 4.444, 1.364], [10.306, 10.189, 4.567], [1.947, 4.135, 4.631], [1.027, 8.844, 5.846], [6.93, 4.189, 0.168], [8.187, 5.341, 4.943], [1.31, 8.599, 3.181], [9.547, 7.562, 5.592], [5.434, 5.52, 3.668], [4.61, 2.241, 10.174], [3.127, 5.853, 10.986], [10.422, 5.789, 3.451], [10.273, 4.199, 8.652], [8.255, 8.101, 11.068], [2.932, 10.688, 5.299], [6.303, 2.2, 1.735], [8.034, 5.35, 2.242], [0.314, 10.965, 7.609], [10.126, 2.913, 11.183], [5.283, 1.229, 7.658], [9.886, 7.524, 8.226], [3.579, 7.117, 5.684], [0.6, 6.264, 9.549], [9.966, 9.677, 9.602], [9.723, 8.391, 2.569], [2.527, 6.032, 2.72], [3.409, 11.154, 11.128], [2.75, 0.253, 8.478], [0.086, 3.387, 3.069], [8.491, 10.629, 2.632], [9.639, 0.149, 0.313], [7.049, 3.375, 3.858], [7.861, 0.53, 6.13], [1.561, 3.734, 9.711], [7.393, 6.227, 9.311], [7.206, 3.77, 7.006], [3.881, 7.382, 8.664], [3.128, 8.157, 0.403], [2.812, 10.939, 2.77], [0.538, 0.077, 10.231], [9.02, 2.375, 2.284], [1.257, 2.702, 6.908], [2.151, 5.745, 7.269], [9.778, 5.976, 11.24], [5.321, 0.49, 4.946], [7.08, 7.992, 3.684], [5.974, 6.862, 0.818], [6.133, 10.615, 10.591], [5.964, 6.309, 6.338], [9.606, 2.818, 5.073]], "Si": [[9.917, 9.975, 2.991], [1.328, 10.885, 8.833], [10.172, 11.169, 10.152]]}}, "run_times": ["melt and quench on the learned potential PET-MAD-S 1.6 (with VASP's single points, to correct its pressure), 6 runs (96 to 104 atoms): 3,514 to 8,204 s each on 4 vCPUs (AMD EPYC, Intel Xeon).", "r²SCAN+rVV10 relaxation in VASP, 6 runs (96 to 104 atoms): 455 to 2,684 s each on 16 vCPUs (AMD EPYC).", "r²SCAN response to a field in VASP, 4 runs (96 to 104 atoms): 1,326 to 2,644 s each on 16 vCPUs (AMD EPYC, Intel Xeon).", "r²SCAN+rVV10 force constants in VASP, 4 runs (96 to 104 atoms): 933 to 1,896 s each on 16 vCPUs (AMD EPYC, Intel Xeon).", "r²SCAN+rVV10 elastic constants in VASP, 6 runs (96 to 104 atoms): 1,848 to 3,546 s each on 16 vCPUs (AMD EPYC, Intel Xeon).", "HSE06 levels in VASP, 4 runs (96 to 104 atoms): 407 to 767 s each on 16 vCPUs (AMD EPYC).", "r²SCAN optical spectrum in VASP, 4 runs (96 to 104 atoms): 986 to 3,045 s each on 16 vCPUs (AMD EPYC)."]}